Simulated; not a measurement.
{"formula": "TiIrZn3", "space_group": "P2_1/m", "property": "orbital make-up of the electronic states", "method": {"name": "r²SCAN, with Löwdin's projections of the states", "program": "our DFT code", "known_error": "In our tests on 61 crystals, our DFT code and VASP agreed within 0.05 eV on a centre and 1 point on a share nine times in ten, but another choice of orbitals often changes a share by 10 to 60% of itself, and typically moves a centre by 0.1 eV, or by 0.3 for an early metal's d and 0.7 for a metal's p."}, "notes": ["Our DFT code projects the states on free atoms' orbitals, made orthogonal by Löwdin's method, and our own script averages over energy, so counts and shares are approximate.", "A shell's centre is the mean energy of the middle 80% of its filled states, over all its element's atoms, and its marks are the means around their 10% and 90% points. Its count includes its share of the bonds, so a formally empty shell has one too.", "In our tests against measurement (in arXiv:1505.05245 and arXiv:2007.11150), r²SCAN put the d states of Zn and Cd 1.6 to 3.2 eV too high.", "Energies are from the Fermi level, and states are counted down to −12 eV, or −17 for Ti 3d and Zn 3d. A shell may have gaps between its marks, so its centre is a mean and needn't be a level. Weight in a distant band can pull a mark far out, and the centre too.", "Densities of states are of both spins, and are converged to about 5%, except beside narrow peaks and in dips. Those at the Fermi level are averaged over about 0.1 eV, so beside a steep edge they take in its tail.", "These states are calculated without spin–orbit coupling, which would split Ir 5d."], "caution": "Some of these results are doubtful; see the notes after them.", "structure": {"cell": {"a": 4.661, "b": 4.952, "c": 6.522, "beta": 96.24}, "sites": [["Ti", "2e", 0.1251, 0.25, 0.3749], ["Ir", "2e", 0.6751, 0.25, 0.5455], ["Zn", "2e", 0.9122, 0.25, 0.9244], ["Zn", "4f", 0.3751, 0.0026, 0.8079]], "relaxed_in": "r²SCAN", "starting_structure": "a calculated one from the Alexandria database"}, "values": {"filled_shells": {"Ti 3d": {"electrons_per_atom": 3.0, "centre_eV": -2.26, "lower_mark_eV": -5.2, "upper_mark_eV": -0.4}, "Ir 5d": {"electrons_per_atom": 8.2, "centre_eV": -3.23, "lower_mark_eV": -5.3, "upper_mark_eV": -1.6}, "Zn 3d": {"electrons_per_atom": 10.0, "centre_eV": -7.79, "lower_mark_eV": -8.4, "upper_mark_eV": -7.2}}, "states_at_the_fermi_level_per_eV_per_atom": 0.34, "mean_states_per_eV_per_atom_in_ranges_from_the_fermi_level": {"−1.5 to 0 eV": 0.44, "−0.3 to 0 eV": 0.31, "0 to 0.3 eV": 0.41, "0 to 1.5 eV": 0.56}, "shares_at_the_fermi_level_percent": {"Ti 3d": 44, "Ir 5d": 13, "Zn 3d": 1, "the rest": 42}, "states_at_the_fermi_level_per_eV_per_atom_of_its_element": {"Ti 3d": 0.75, "Ir 5d": 0.21, "Zn 3d": 0.008}}, "ground_state": {"method": "r²SCAN", "program": "our DFT code", "energy_above_hull_meV_per_atom": 70, "magnetic_order": "none"}, "notes_on_the_results": {"notes": ["Within 1.5 eV of the Fermi level the density of states, per eV and atom and averaged over about 0.1 eV, is highest (0.97) at the upper end of that range. Within 1.5 eV of the Fermi level it is lowest (0.30) at −0.20 eV.", "The rest of the states lies in shells that aren't named, such as most elements' outer s, or in no orbital, as between the atoms. At the Fermi level it is so large that the named shells are a poor description. Most metals' empty p shells aren't projected on, so their neighbours' counts and shares take in part of that weight."]}, "run_times": {"this_property": ["Our DFT code, r²SCAN single point with density of states (10 atoms, 336 k-points, 1,820-point k-mesh for the density of states): 35 s on 16 vCPUs (AMD EPYC)."]}}